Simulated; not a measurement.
{"formula": "K3Yb(PO4)2", "space_group": "C2/m", "property": "band gap", "method": {"name": "HSE06, without phonons or spin–orbit coupling", "program": "dft", "known_error": "We have no test on such magnets, and in our tests on 44 magnetic insulators of 3d metals HSE06 missed the measured gap by 0.7 eV on average."}, "notes": ["Spin–orbit coupling, which is left out, splits a partly filled f shell, and may change this gap markedly.", "Coordinates of k are in the reciprocal axes of the conventional cell.", "The remaining notes are on the crystal's structure and ground state.", "r²SCAN binds trivalent Yb too weakly, by about 0.6 eV for each Yb atom beyond its usual error, and divalent YbCl₂ by 0.4, in our tests against measurement. It also puts Yb's filled 4f levels too high, which narrows the gap of a compound of divalent Yb or closes it.", "r²SCAN can choose the wrong magnetic order, or give one to a crystal that really has none."], "caution": "The crystal's structure or ground state is in some doubt; see the notes after the results.", "values": {"band_gap_eV": 4.46, "gap_type": "direct", "valence_top_at": "zone-boundary point k = (1, 0, 0)", "conduction_bottom_at": "zone-boundary point k = (1, 0, 0)", "least_direct_gap_eV": 4.46, "band_gap_with_spin_orbit_eV": null}, "structure": {"cell": {"a": 9.506, "b": 5.577, "c": 7.804, "beta": 91.08}, "sites": [["K", "2a", 0, 0, 0], ["K", "4i", 0.3114, 0, 0.2433], ["Yb", "2c", 0, 0, 0.5], ["P", "4i", 0.3461, 0, 0.7253], ["O", "4i", 0.2178, 0, 0.6009], ["O", "4i", 0.2977, 0, 0.9089], ["O", "8j", 0.0623, 0.2742, 0.3096]], "relaxed_in": "r²SCAN", "starting_structure": "a guess, made by putting other elements into another crystal's structure, and relaxing or resizing it with learned potentials"}, "ground_state": {"method": "r²SCAN", "program": "dft", "energy_above_hull_meV_per_atom": 6, "band_gap_eV": 0.85, "band_gap_with_spin_orbit_eV": 0.72, "magnetic_order": "ferromagnetic", "kind_of_order_is_decided_in_this_method": false}, "notes_on_the_results": {"notes": ["Both edges belong to the minority spin.", "The conduction bands are as low at the zone-boundary point k = (1, 0, −0.5), to within 0.01 eV.", "HSE06 with spin–orbit coupling isn't set up here for magnets. The change that the coupling makes in r²SCAN would leave a gap of 4.33 eV, but what it does to this partly filled shell there needn't hold in HSE06.", "The remaining notes are on the crystal's structure and ground state.", "The crystal lies 6 meV per atom above another structure of this formula, one built by analogy with a form of K₃TmP₂O₈, in space group P2_1/m.", "The magnetic order is undecided, since the lowest states are too close to rank with confidence.", "The gap depends on the order: in r²SCAN and on the same k-points, another state, with opposed spins and no net moment, has a gap that is 0.09 eV wider."]}, "run_times": {"this_property": ["HSE06 single point with band energies (14 atoms, 36 k-points, bands at 4 k-points, spin-polarised): 6.7 min on 16 vCPUs (Intel Xeon)."]}}